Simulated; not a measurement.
{"formula": "Lu6Ni2Sn", "space_group": "Immm", "property": "orbital make-up of the electronic states", "method": {"name": "r²SCAN, with Löwdin's projections of the states", "program": "our DFT code", "known_error": "In our tests on 61 crystals, our DFT code and VASP agreed within 0.05 eV on a centre and 1 point on a share nine times in ten, but another choice of orbitals often changes a share by 10 to 60% of itself, and typically moves a centre by 0.1 eV, or by 0.3 for an early metal's d and 0.7 for a metal's p."}, "notes": ["Our DFT code projects the states on free atoms' orbitals, made orthogonal by Löwdin's method, and our own script averages over energy, so counts and shares are approximate.", "A shell's centre is the mean energy of the middle 80% of its filled states, over all its element's atoms, and its marks are the means around their 10% and 90% points. Its count includes its share of the bonds, so a formally empty shell has one too.", "Energies are from the Fermi level, and states are counted down to −12 eV, or −17 for Lu 5d, Sn 5s and Sn 5p. A shell may have gaps between its marks, so its centre is a mean and needn't be a level. Weight in a distant band can pull a mark far out, and the centre too.", "Densities of states are of both spins, and are converged to about 5%, except beside narrow peaks and in dips. Those at the Fermi level are averaged over about 0.1 eV, so beside a steep edge they take in its tail.", "The rest of the states lies in shells that aren't named, such as most elements' outer s, or in no orbital, as between the atoms. Most metals' empty p shells aren't projected on, so their neighbours' counts and shares take in part of that weight.", "The d shell of Lu is wide enough to take in part of the neighbours' states, so its weight in the filled states and at the Fermi level can be too high.", "r²SCAN puts Lu's filled 4f levels too high, so their centre is too shallow.", "These states are calculated without spin–orbit coupling, which would split Lu 4f and Sn 5p."], "values": {"filled_shells": {"Lu 5d": {"electrons_per_atom": 2.1, "centre_eV": -1.88, "lower_mark_eV": -4.3, "upper_mark_eV": -0.3}, "Lu 4f": {"electrons_per_atom": 14.0, "centre_eV": -5.07, "lower_mark_eV": -5.2, "upper_mark_eV": -4.9}, "Ni 3d": {"electrons_per_atom": 8.8, "centre_eV": -2.21, "lower_mark_eV": -2.9, "upper_mark_eV": -1.4}, "Sn 5s": {"electrons_per_atom": 1.3, "centre_eV": -8.02, "lower_mark_eV": -8.6, "upper_mark_eV": -4.8}, "Sn 5p": {"electrons_per_atom": 3.1, "centre_eV": -2.72, "lower_mark_eV": -4.6, "upper_mark_eV": -1.2}}, "states_at_the_fermi_level_per_eV_per_atom": 0.65, "mean_states_per_eV_per_atom_in_ranges_from_the_fermi_level": {"−1.5 to 0 eV": 0.71, "−0.3 to 0 eV": 0.75, "0 to 0.3 eV": 0.72, "0 to 1.5 eV": 1.0}, "shares_at_the_fermi_level_percent": {"Lu 5d": 72, "Ni 3d": 9, "Sn 5p": 3, "the rest": 15}, "states_at_the_fermi_level_per_eV_per_atom_of_its_element": {"Lu 5d": 0.69, "Lu 4f": 0.002, "Ni 3d": 0.27, "Sn 5s": 0.025, "Sn 5p": 0.16}}, "structure": {"cell": {"a": 9.13, "b": 9.361, "c": 9.823}, "sites": [["Lu", "8l", 0, 0.2911, 0.2323], ["Lu", "8m", 0.194, 0, 0.1748], ["Lu", "8n", 0.2921, 0.3169, 0], ["Ni", "4g", 0, 0.1456, 0], ["Ni", "4i", 0, 0, 0.3754], ["Sn", "2b", 0, 0.5, 0.5], ["Sn", "2d", 0.5, 0, 0.5]], "relaxed_in": "r²SCAN", "starting_structure": "a measured one from the Crystallography Open Database"}, "ground_state": {"method": "r²SCAN", "program": "our DFT code", "energy_above_hull_meV_per_atom": 21, "magnetic_order": "none"}, "notes_on_the_results": {"notes": ["Within 1.5 eV of the Fermi level the density of states, per eV and atom and averaged over about 0.1 eV, is highest (1.40) at +1.30 eV. Within 1.5 eV of the Fermi level it is lowest (0.47) at −0.65 eV."]}, "run_times": {"this_property": ["Our DFT code, r²SCAN single point with density of states (18 atoms, 6×6×6 k-mesh, 10×10×10 k-mesh for the density of states): 2.3 min on 16 vCPUs (AMD EPYC)."]}}